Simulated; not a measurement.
{"formula": "Ba8Rh3Ag", "space_group": "R-3m", "property": "Bader charges", "method": {"name": "r²SCAN+rVV10, with Bader's analysis of the density", "program": "our DFT code", "known_error": "In our tests on over 100 crystals, our DFT code's and VASP's mean charges of an element differed by 0.01 e in the median, and by about 0.3 e at most, in perchlorates, where our DFT code's match a calculation with all the electrons."}, "notes": ["A Bader charge is not an oxidation state: in a salt it's usually smaller, and in an alloy it also counts how the atoms share the space.", "Our own script averages the atoms' charges, and gives any maximum of the density on a bond between two like atoms of a non-metal or metalloid to those atoms.", "Electrons between the atoms, as in an electride, count as an atom's unless the density has a maximum there."], "caution": "The crystal's structure or ground state is in some doubt; see the notes after the results.", "values": {"mean_charges_e": {"Ba": 0.84, "Rh": -1.76, "Ag": -1.27}, "mean_basin_volumes_Å3": {"Ba": 42.2, "Rh": 41.3, "Ag": 46.5}, "electrons_outside_the_atoms_per_formula_unit": 0.16}, "structure": {"cell": {"a": 9.149, "c": 21.214}, "sites": [["Ba", "6c", 0, 0, 0.2448], ["Ba", "18h", 0.1551, 0.8449, 0.09], ["Rh", "9d", 0.5, 0, 0.5], ["Ag", "3b", 0, 0, 0.5]], "relaxed_in": "r²SCAN+rVV10", "starting_structure": "a calculated one from the Alexandria database"}, "ground_state": {"method": "r²SCAN+rVV10", "program": "our DFT code", "energy_above_hull_meV_per_atom": 35, "magnetic_order": "none"}, "notes_on_the_results": {"notes": ["The density has maxima away from the nuclei, whose 0.16 electrons per formula unit belong to no atom.", "The remaining notes are on the crystal's structure and ground state.", "No moments are counted, by the atomic spheres and the net moment, but the run that gives the ground state's energy is spin-polarised, which the real crystal may not be. Its spin density's absolute value adds up to 0.09 μB per atom. Other results here may be for a state without spin."]}, "run_times": {"this_property": ["Our DFT code, r²SCAN+rVV10 single point with Bader charges (12 atoms, 6×6×6 k-mesh, spin-polarised): 2.3 min on 16 vCPUs (AMD EPYC)."]}}